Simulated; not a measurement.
{"fragment": "HCO", "formula": "CHO", "covered_by": "(EtCp)*, 4 in the cell, or 2.3 a nm²", "abbreviations": {"EtCp": "ethylcyclopentadienyl, C7H9"}, "face": "Mo(110)", "about": "Part of a network of reactions for the thermal atomic layer deposition of Mo on itself. The slab was cut from the crystal at rev-vdW-DF2's lattice (a = 3.149 Å), and is 6.7 Å thick, with its lowest 50% of atoms held. In rev-vdW-DF2's tests of this slab with Cl, CO and an adatom, a finer k-mesh than the energies' moved an energy of adsorption by up to 0.03 eV (1.5%), a wider cell (where the site was the same) by 0.02 eV (0.8%), and more held layers by 0.02 eV (0.9%), where the percentages are of those energies' mean size. ", "method": "Plane-wave PAW DFT in our DFT code. rev-vdW-DF2 made the structures and vibrations, from starts that learned potentials proposed, and r²SCAN+rVV10, optB88-vdW and RPBE are single points on those structures. optB88-vdW is close kin to rev-vdW-DF2, so their agreement shows little. RPBE has no dispersion, so it binds large fragments too weakly, to the slab and to each other. A star marks what is adsorbed. Energies are electronic, with no zero-point energy unless they say so. PET-MAD ran with D3 dispersion. The slab is Mo100, with its lowest 50 atoms held, in a cell of 1.75 nm² by 25 Å, with a dipole correction. Its k-mesh is 2×2 shifted for structures and 3×3 for energies, which are extrapolated from a Gaussian smearing of 0.2 eV. Each energy had a search for lower electronic states. rev-vdW-DF2's also tested for a magnet, and the other methods have spin only where it found one. In a bond or a structure the slab's atoms are marked (s) and the layer's (l), and z is from the slab's highest atom under the layer alone. Atoms count as bonded within 1.22 times the sum of their covalent radii plus 0.1 Å, and hollows of different stacking aren't told apart. Wavenumbers are with the slab held still, so by the reduced mass the stretch of a bond to one of its atoms is too low, by up to about half where that atom is much the lighter. The layer is held still too, so the stretch of a heavy atom's bond to one of its light atoms can be several times too low. The layer's copies are spectators, and whatever the equation names is added to them. Every structure has that same count, which stay whole on the slab but are arranged anew, and its energy is taken against the layer alone, as its own search arranged it, which needn't be the lowest way. What is added can squeeze the spectators into the rest of a small cell, which can cost more than on a wide face at this coverage. Only a metal atom that is added, bare or in a complex, may bond to spectators, and not if one of its ligands is their like. Any other bond to one counts as another species, and so as another step. Whether such a layer would form, or last at a process's temperature, isn't tested here.", "the_layer_alone_in_rev-vdW-DF2": {"copies_by_their_bonds": {"C to 1 Mo; C to 2 Mo (×4)": 3, "C to 1 Mo (×2); C to 2 Mo; C to 3 Mo (×2)": 1}}, "known_errors": ["Against 9 binding energies of H, O and small molecules on Ru, Rh and Ir, derived from measurements, the mean absolute error was 0.33 eV (29% of the mean size) in rev-vdW-DF2, 0.49 (43%) in r²SCAN+rVV10, 0.33 (29%) in optB88-vdW and 0.29 (25%) in RPBE. In rev-vdW-DF2, all of them were too strong. RPBE's error is mostly that of NH₃ and two alkanes, which it binds too weakly or not at all. In rev-vdW-DF2, 7 differences between them of over 0.2 eV (0.61 on average) were 25% off, and 100% had the right sign. So rev-vdW-DF2 missed our pass mark (0.2 eV and 25%, with differences under 50% off and 85% right in sign). Trends between faces are barely tested. No measured case had a halogen, a precursor or a large ligand, or was on Mo or a compound.", "That check is of clean faces. Among spectators only two values were checked, water's binding among O on Ru and CO's barrier to burning among O on Rh (with 0.44 of a layer, against the measured 0.5), and the mean absolute error was 0.18 eV (20% of the mean size) in rev-vdW-DF2, 0.33 (37%) in r²SCAN+rVV10, 0.18 (21%) in optB88-vdW and 0.27 (30%) in RPBE. These are too few for a pass.", "A lower arrangement may exist. A fragment that is no step's reactant has seldom had such a start.", "Of 161 random states and tops on covered faces, a search twice as long from another seed found one lower by over 0.1 eV for 29 (18%), by 1.12 eV at most, and only a higher one for 25. It found one for 1 of the 2 that had none.", "In 14 random cases with no spin in the narrower cells, VASP's r²SCAN+rVV10 gave the saddles' heights over their two ends within 0.008 eV of this program's on average (1.0% of their mean size), and 0.04 eV at worst."], "search": "The learned potential PET-MAD relaxed 73 starts, and then 32 changes to the lowest. Some were set aside, as it broke up (6 starts); a spectator broke up (1 start). Another learned potential relaxed the lowest again. DFT relaxed 4 of the proposed structures.", "reaction": "CH4(g) + H2O(g) → HCO* + 2.5 H2(g)", "its_energy_eV": {"covered": {"rev-vdW-DF2": 0.37, "r²SCAN+rVV10": 0.45, "optB88-vdW": 0.28, "RPBE": 1.44, "range": "1.16 eV, 183% of their mean size (0.17 eV without RPBE)", "signs": "agree"}, "clean": {"rev-vdW-DF2": 0.19, "r²SCAN+rVV10": 0.25, "optB88-vdW": 0.16, "RPBE": 0.96}}, "rise_from_the_clean_face_eV": {"rev-vdW-DF2": 0.18, "r²SCAN+rVV10": 0.2, "optB88-vdW": 0.12, "RPBE": 0.49, "range": "0.37 eV, 149% of their mean size (0.08 eV without RPBE)", "signs": "agree"}, "in_rev-vdW-DF2": {"bonded": "C to 3 Mo; O to 2 Mo", "bonded_on_the_clean_face": "C to 3 Mo; O to 2 Mo", "bonds_to_the_slab_Å": {"C1–Mo(s)": [2.15, 2.28, 2.37], "O3–Mo(s)": [2.1, 2.15]}, "own_bonds_Å": {"C1–H2": 1.11, "C1–O3": 1.42}, "bader_charge_e": -1.2, "bader_charges_e": {"C1": -0.16, "H2": 0.01, "O3": -1.05}, "work_function_eV": {"the_layer_alone": 3.34, "with_it": 3.41}, "wavenumbers_cm-1": "229 300 393 414 498 766 894 1207 2856", "to_the_nearest_spectators_Å": ["H2–H(l) 2.19", "O3–H(l) 2.54", "C1–C(l) 2.82"], "structure_Å": "C1 0.00 0.00 1.40; H2 -0.32 0.35 2.40; O3 0.55 -1.31 1.54; Mo(s) -0.74 -1.55 -0.10; Mo(s) -1.66 0.97 0.00; Mo(s) 1.17 1.14 -0.01; Mo(s) 2.03 -1.68 0.02; H(l) -2.49 0.15 2.50; H(l) -1.56 -2.10 2.72; C(l) 1.22 2.49 1.92"}, "notes": ["Some of the clean face's values are from a cell of another width."], "run_times": ["a search for a fragment's layers with the learned potential PET-MAD (244 atoms): 8,285 s on 16 vCPUs (AMD EPYC).", "anneals by molecular dynamics, and relaxations with a learned potential, and not DFT (164 atoms): 132 s on one shared H100.", "relaxations with a learned potential, and not DFT, 2 runs (164 to 167 atoms): 1 to 2 s each on one shared H100.", "rev-vdW-DF2 relaxation of a slab in our DFT code, 8 runs (164 to 167 atoms): 325 to 1,964 s each on 16 vCPUs (AMD EPYC, Intel Xeon).", "a run of our DFT code that needed more memory, 2 runs (164 to 167 atoms): 347 to 962 s each on 16 vCPUs (AMD EPYC, Intel Xeon).", "rev-vdW-DF2 single point on a slab in our DFT code, with a search for lower electronic states, 2 runs (164 to 167 atoms): 255 to 299 s each on 32 vCPUs (AMD EPYC).", "a search for a fragment's poses with the learned potential PET-MAD (103 atoms): 127 s on 16 vCPUs (Intel Xeon).", "a search for a fragment's poses among spectators with the learned potential PET-MAD (167 atoms): 937 s on 16 vCPUs (AMD EPYC).", "rev-vdW-DF2 single point on a slab in our DFT code, with a search for lower electronic states, 2 runs (164 atoms): 218 to 1,869 s each on 16 vCPUs (Intel Xeon).", "r²SCAN+rVV10 single point on a slab in our DFT code, with a search for lower electronic states, 2 runs (164 to 167 atoms): 454 to 633 s each on 16 vCPUs (Intel Xeon).", "optB88-vdW single point on a slab in our DFT code, with a search for lower electronic states, 2 runs (164 to 167 atoms): 138 to 223 s each on 16 vCPUs (AMD EPYC, Intel Xeon).", "RPBE single point on a slab in our DFT code, with a search for lower electronic states, 2 runs (164 to 167 atoms): 94 to 348 s each on 16 vCPUs (AMD EPYC, Intel Xeon).", "rev-vdW-DF2 force constants of an adsorbate by finite differences in our DFT code (167 atoms): 676 s on 16 vCPUs (AMD EPYC)."]}